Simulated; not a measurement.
{"formula": "BaBeAsH", "space_group": "P4/nmm", "property": "effective masses", "method": {"name": "r²SCAN without spin–orbit coupling or phonons, as the bare bands' conductivity masses, averaged over each edge's carriers at 300 K", "program": "The DFT code and BoltzTraP2 26.3.1", "known_error": "In our tests against HSE06 with spin–orbit coupling, r²SCAN's mean masses were 8% off for the electrons of 12 semiconductors and 13% off for the holes of nine, which were mostly too light."}, "notes": ["A carrier's mass is the harmonic mean over directions.", "The distance to the next band is the least at one k-point, among the states within 0.1 eV of the edge.", "Spin–orbit coupling splits a degenerate valence top, and can make the holes' density-of-states mass lighter.", "The remaining notes are on the crystal's structure and ground state.", "The gap in r²SCAN is typically 20 to 30% too narrow, by our tests."], "structure": {"origin_choice": 2, "cell": {"a": 4.024, "c": 9.548}, "sites": [["Ba", "2c", 0.25, 0.25, 0.3267], ["Be", "2a", 0.75, 0.25, 0], ["As", "2c", 0.25, 0.25, 0.867], ["H", "2b", 0.75, 0.25, 0.5]], "relaxed_in": "r²SCAN", "starting_structure": "a calculated one, made by putting other elements into a structure from the Materials Project or the Crystallography Open Database and relaxing it with the learned potential PET-OMat"}, "values": {"electron_mass_mₑ": 0.43, "electron_masses_by_direction_mₑ": {"in the ab plane": 0.34, "along c": 0.86}, "electron_density_of_states_mass_mₑ": 0.46, "effective_density_of_conduction_states_at_300_K_per_cm3": 7.8e+18, "conduction_bottom_at": "Z", "distance_to_the_next_conduction_band_eV": 0.16, "hole_mass_mₑ": 0.84, "hole_masses_by_direction_mₑ": {"in the ab plane": 0.57, "along c": 21}, "hole_density_of_states_mass_mₑ": 2.8, "effective_density_of_valence_states_at_300_K_per_cm3": 1.2e+20, "valence_top_at": "Γ", "distance_to_the_next_valence_band_eV": 0.0}, "ground_state": {"method": "r²SCAN", "program": "dft", "energy_above_hull_meV_per_atom": 102, "magnetic_order": "none"}, "notes_on_the_results": {"notes": ["Two bands meet at the valence top, to within 5 meV.", "The remaining notes are on the crystal's structure and ground state.", "The crystal lies 102 meV per atom above another structure of this formula, one from our own calculations in space group P3m1."]}, "run_times": {"this_property": ["r²SCAN single point with band energies, 2 runs (8 atoms, 64 k-points): 12 s (bands at 42 k-points) and 14 s (bands at 105 k-points) on 4 vCPUs (Intel Xeon).", "r²SCAN single point with band energies, 4 runs (8 atoms, 64 k-points): from 6 s (bands at 247 k-points) to 9 s (bands at 320 k-points) on 16 vCPUs (Intel Xeon), summing to 29 s.", "BoltzTraP2, band interpolation and Boltzmann transport (8 atoms, 5 bands, 619 irreducible k-points): 22 s on 4 vCPUs (AMD EPYC).", "Together these used 11 vCPU-minutes."]}}